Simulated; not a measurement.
{"kind": "the pinning of a ferroelectric domain wall by a point defect", "material": "Hf₀.₅Zr₀.₅O₂ (ordered, in planes that alternate along c)", "phase": "the polar orthorhombic phase (Pca2₁), with its long axis a, its polar and spacer layers of oxygen stacked along b, and its polar axis c. Its non-polar parent is taken as the cubic fluorite", "condition": "on its own relaxed lattice", "wall": "180° wall on (100), with the tetragonal pattern reversed and the polar layers in register", "domains": "B is A under the operation (a,b,−c) about a cation's site of the cubic fluorite. The tetragonal pattern is the oxygen columns' alternating shift along a.", "route": "As the wall moves, the threefold oxygens pass through the cations' plane, into the next tetrahedron along c.", "defect": "a vacancy of O, neutral", "site": "at (0.25, 0.25, 0.25) of the non-polar parent's cell. The oxygen's site has 4 cation neighbours in A and 4 in B", "method": "Plane-wave PAW DFT at 0 K, with no applied field and no zero-point energy, in our DFT code, whose builds are named with the runs below. The main method is r²SCAN+rVV10, on whose forces the structures were relaxed. The periodic cell has 192 sites and two walls, and is 42 Å long. Its vectors are held at the clean cell's, midway through a step. The defect repeats every 7.1 Å along the wall, one to 51 Å², and every energy is for that area. One wall was put at 6 places, 2.6 Å apart. At each, the defect began on its own site, wherever the switching had carried that, and its diffusion wasn't searched. Deep in a domain the defect lies 10.4 Å or more from either wall. Each time DFT relaxed it, the learned potential PET-MAD then relaxed 11 shaken copies, and DFT tried the lowest other forms that it found, and those from the wall's other places, if any. PET-MAD also relaxed up to 22 starts each time with one nearby oxygen moved by about 1 Å. DFT tried up to three low forms from those, and any like forms from the other places, short of a hop, which lowered none of the structures. A wall's stated distance leaves out any slide or lean of under a fifth of a step. At its lowest place, the host's moves and any empty site count from a clean cell whose wall lies only about there, which can shift them by 0.1 Å or more. A climbing elastic band joins each place to the next. It began on the clean wall's path, and on another too where PET-MAD found a lower one from other orders of the moving rows. The values in r²SCAN, PBEsol, LDA and HSE06 are single points on the main method's structures, stretched to each one's own lattice, which tend to agree better than separate relaxations would. Our DFT code's energies are on a shifted 2×2×1 k-mesh, at a cutoff of 540 eV (510 in HSE06). Its search for lower electronic states was on for each of those points. They began as closed shells, and all of the main method's were also tested with spin.", "numerical_checks": "For 55 cases in AlN, GaN and ZnO, a cell of 1.5 or 2 times the area, with longer columns, changed 54 bindings by 0.012 eV on average (7% of their mean size, and 0.15 eV at most, though some under 0.04 eV rose by half or more), and one by 0.22 eV, or 46% (GaN's N vacancy with a charge of +3, which took another form in the wider cell). But the barrier through the defect, less the clean wall's, fell in 46 of the 47 that have one, on average by about 100% of its mean size, and in nine enough to change its sign. For three defects in PbTiO₃, at 2.25 times the area, those two changes were 27% and 87%. For six at HfO₂'s Pbca wall, at twice the area, they were 7% and 104%, and for a charged vacancy the second changed sign. At another of HfO₂'s (010) walls three bindings fell by 8 to 38%, most for a charged vacancy that had held the wall partway through a step. So barriers, and such bindings, hold only for the cell that is named. Other walls of fluorites, and the niobates, hadn't been compared so. In 16 cases VASP's bindings on the same structures differed by 4% on average. Three times as many shaken copies changed none of 15 defects in AlN, HfO₂ and PbTiO₃ by over 1 meV, but shakes can miss a lower form altogether. Only fluorites can have had such starts, and the method says if they did. ", "series": ["The 180° wall on (100), with the tetragonal pattern reversed and the polar layers in register, moving so that the threefold oxygens pass through the cations' plane, into the next tetrahedron along c, in Hf₀.₅Zr₀.₅O₂ (ordered, in planes that alternate along c), on its own relaxed lattice, with a defect at (0.25, 0.25, 0.25) of the non-polar parent's cell, in a supercell of 192 sites, changing the defect", "The 180° wall on (100), with the tetragonal pattern reversed and the polar layers in register, moving so that the threefold oxygens pass through the cations' plane, into the next tetrahedron along c, with a vacancy of O, neutral, at (0.25, 0.25, 0.25) of the non-polar parent's cell, in a supercell of 192 sites, changing the crystal"], "lab_check": "No measured wall energy, barrier or binding energy was found for HfO₂ or ZrO₂, so these values are unchecked. Of the first twelve 180° walls calculated in Hf₀.₅Zr₀.₅O₂, the main method's lowest is the one that is locally Pbca, which is the one that has been imaged (PMC8814215). That is a weak test, since earlier calculations agree. A preprint's line scans find more La at two of HfO₂'s walls than in the domains (arXiv:2603.15041), and our mark, set beforehand, was that La paired with a vacancy binds by over 0.05 eV at more than half of the walls. It does so at four of the six that were calculated, one of them by only 0.07 eV, and the other two give no binding, since the vacancy hops. That too is weak, as it tests only a sign, and our rule for telling a hop was settled after those runs.", "frame": "The wall lies in the xy plane, with the domain A above it and B below, and a step moves it upwards, so that B grows. From the non-polar parent, A's cations are shifted against its anions towards +x, and B's towards −x, and at a 90° wall both towards +z as well. A row is a line of atoms along x.", "meanings": "The binding energy is how far the lowest of the wall's places lies below the defect deep in the domain that it prefers. It's about zero or negative for a defect that repels the wall. It's counted from the named site, and another may be far lower even in a domain. The highest climb is the largest rise from any place to a later one as the wall passes, where steps beyond those calculated are taken to have the clean barrier.", "binding_energy_eV": {"r²SCAN+rVV10": 0.095, "r²SCAN": 0.099, "PBEsol": 0.105, "LDA": 0.105, "HSE06": 0.102}, "energy_deep_in_B_less_that_deep_in_A_eV": {"r²SCAN+rVV10": -0.028, "r²SCAN": -0.026, "PBEsol": -0.032, "LDA": -0.037, "HSE06": -0.024}, "clean_wall's_barrier_eV": {"r²SCAN+rVV10": 0.112, "r²SCAN": 0.105, "PBEsol": 0.116, "LDA": 0.138, "HSE06": 0.106}, "barrier_of_the_step_through_the_defect_upwards_and_downwards_eV": {"r²SCAN+rVV10": [0.051, 0.205], "r²SCAN": [0.045, 0.188], "PBEsol": [0.052, 0.2], "LDA": [0.065, 0.222], "HSE06": [0.054, 0.196]}, "highest_climb_to_pass_the_defect_upwards_and_downwards_eV": {"r²SCAN+rVV10": [0.222, 0.235], "r²SCAN": [0.209, 0.231], "PBEsol": [0.221, 0.253], "LDA": [0.244, 0.28], "HSE06": [0.212, 0.231]}, "agreement": "The methods agree on the sign of the defect's binding energy to the wall, and span 10% of the largest value. Every method puts the barrier of the step through the defect, as the mean of its two directions, less the clean wall's within 0.02 of zero. The methods agree on the sign of the highest climb to pass the defect, in the harder direction, less the clean wall's barrier, and span 13% of the largest value.", "as_the_wall_passes": {"states": ["defect deep in A", "wall 5.2 Å below the defect", "top of band 1", "wall 2.6 Å below the defect", "top of band 2", "wall 0.1 Å above the defect", "top of band 3", "wall 2.7 Å above the defect", "top of band 4", "wall 5.3 Å above the defect", "top of band 5", "wall 7.9 Å above the defect", "defect deep in B"], "energies_eV": {"r²SCAN+rVV10": [0.0, -0.032, 0.031, -0.11, 0.112, 0.032, 0.082, -0.123, 0.027, -0.056, 0.072, -0.037, -0.028], "r²SCAN": [0.0, -0.035, 0.019, -0.115, 0.094, 0.018, 0.063, -0.125, 0.018, -0.057, 0.065, -0.036, -0.026], "PBEsol": [0.0, -0.033, 0.024, -0.12, 0.089, 0.01, 0.062, -0.137, 0.02, -0.061, 0.072, -0.041, -0.032], "LDA": [0.0, -0.031, 0.045, -0.121, 0.109, 0.015, 0.08, -0.142, 0.037, -0.062, 0.092, -0.043, -0.037], "HSE06": [0.0, -0.035, 0.017, -0.119, 0.093, 0.016, 0.07, -0.126, 0.017, -0.056, 0.067, -0.034, -0.024]}}, "in_r²SCAN+rVV10": {"clean_wall_energy_mJ_per_m2": 250, "single_domain": {"lattice_Å": {"a": 5.251, "b": 5.039, "c": 5.063}, "change_of_polarisation_as_the_wall_passes_by_Berry_phases_µC_per_cm2": 134.4}, "deep_in_A": {"a vacancy of O": {"distances_of_the_nearest_counter_ions_from_the_empty_site_Å": [2.1, 2.13, 2.21, 2.27]}, "furthest_move_of_a_host_atom": "O, by 0.09 Å"}, "deep_in_B": {"a vacancy of O": {"distances_of_the_nearest_counter_ions_from_the_empty_site_Å": [2.1, 2.14, 2.21, 2.27]}, "furthest_move_of_a_host_atom": "O, by 0.07 Å"}, "at_the_lowest_of_the_wall's_places": {"a vacancy of O": {"distances_of_the_nearest_counter_ions_from_the_empty_site_Å": [2.05, 2.18, 2.19, 2.22]}, "furthest_move_of_a_host_atom": "O, by 0.08 Å"}}, "from_the_last_filled_level_to_the_first_empty_one_on_the_k-mesh_deep_in_A_deep_in_B_and_at_the_lowest_place_eV": {"r²SCAN+rVV10": [1.82, 1.84, 1.98], "HSE06": [2.47, 2.47, 2.61], "with_the_walls_and_no_defect": {"r²SCAN+rVV10": 4.36, "HSE06": 5.48}}, "structure_in_r²SCAN+rVV10": {"about": "The atoms within 3.9 Å of the defect at the lowest of the wall's places, in Å from it.", "atoms": ["Hf -1.197 -0.909 1.400", "Zr 1.244 1.411 1.108", "Hf -1.219 1.396 -1.164", "Zr 1.294 -0.967 -1.518", "O -2.447 0.033 -0.116", "O 2.491 0.052 -0.105", "O 0.637 2.314 -0.710", "O 0.012 0.395 -2.527", "O 0.881 -1.736 1.748", "O -0.100 0.637 2.550", "O 0.617 -2.699 -0.713", "O -1.831 2.359 0.648", "O -1.800 -2.683 0.627", "O -1.922 -1.949 -2.047", "O 2.452 0.299 2.567", "O -2.611 0.308 2.550", "O -2.499 0.417 -2.741", "O 2.563 0.418 -2.746", "O 0.868 3.293 1.791", "O 0.606 -1.923 -3.321", "O -1.088 -1.791 3.280"]}, "run_times": ["r²SCAN+rVV10 relaxation of the unit cell in our DFT code, with starts or steps proposed by the learned potential PET-MAD, and its Berry phases (12 atoms): 55 s on 8 vCPUs (AMD EPYC).", "r²SCAN+rVV10 relaxations and elastic bands of a clean wall in our DFT code, with starts or steps proposed by the learned potential PET-MAD and a rough term for long-range fields (96 atoms): 1,049 s on 16 vCPUs (AMD EPYC).", "r²SCAN+rVV10 single points in our DFT code, with a search for lower electronic states, 3 runs (96 to 192 atoms): 514 to 19,464 s each on 16 vCPUs (AMD EPYC, Intel Xeon).", "r²SCAN+rVV10 relaxations and elastic bands of the clean wall in the defect's cell, in our DFT code, with starts or steps proposed by the learned potential PET-MAD (192 atoms): 2,527 s on 32 vCPUs (AMD EPYC).", "r²SCAN+rVV10 relaxations of the defect with the wall at one place, in our DFT code, with starts or steps proposed by the learned potential PET-MAD, 8 runs (191 atoms): 185 to 1,693 s each on 16 vCPUs (AMD EPYC, Intel Xeon).", "r²SCAN+rVV10 relaxations in our DFT code, where the defect's forms at the wall's places differed, from each other's: 7 s on 16 vCPUs (AMD EPYC).", "a search by the learned potential PET-MAD for forms of the defect with one anion moved far, and r²SCAN+rVV10 relaxations in our DFT code of any low ones, 8 runs (191 atoms): 178 to 2,701 s each on 16 vCPUs (AMD EPYC, AMD EPYC 9755, Intel Xeon, Intel Xeon 6975P-C).", "r²SCAN+rVV10 elastic bands of one step of the wall, in our DFT code, with starts or steps proposed by the learned potential PET-MAD, 5 runs (191 atoms): 1,737 to 10,312 s each on 16 vCPUs (AMD EPYC, Intel Xeon, Intel Xeon 6975P-C).", "r²SCAN relaxation of the unit cell in our DFT code, with starts or steps proposed by the learned potential PET-MAD, and its Berry phases (12 atoms): 61 s on 8 vCPUs (AMD EPYC).", "r²SCAN single points in our DFT code, with a search for lower electronic states, 2 runs (191 to 192 atoms): 1,567 to 5,788 s each on 16 vCPUs (AMD EPYC, Intel Xeon).", "PBEsol relaxation of the unit cell in our DFT code, with starts or steps proposed by the learned potential PET-MAD, and its Berry phases (12 atoms): 62 s on 8 vCPUs (AMD EPYC).", "PBEsol single points in our DFT code, with a search for lower electronic states, 2 runs (191 to 192 atoms): 370 to 975 s each on 16 vCPUs (Intel Xeon).", "LDA relaxation of the unit cell in our DFT code, with starts or steps proposed by the learned potential PET-MAD, and its Berry phases (12 atoms): 55 s on 8 vCPUs (AMD EPYC).", "LDA single points in our DFT code, with a search for lower electronic states, 2 runs (191 to 192 atoms): 613 to 826 s each on 16 vCPUs (Intel Xeon).", "HSE06 relaxation of the unit cell in our DFT code, with starts or steps proposed by the learned potential PET-MAD (12 atoms): 60 s on 8 vCPUs (AMD EPYC).", "HSE06 single points in our DFT code, with a search for lower electronic states, 2 runs (191 to 192 atoms): 3,895 to 14,533 s each on 32 vCPUs (AMD EPYC, Intel Xeon)."]}